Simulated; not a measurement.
{"formula": "Cu3PSe4", "space_group": "Pmn2_1", "property": "point defect", "of": {"defect": "Cr on Cu's site", "site": ["Cu", "2a", 0, 0.1539, 0]}, "method": {"name": "DD-RSH-CAM supercell at one k-point, with the atoms held where r²SCAN left them after a search in PBEsol, and corrected for its size", "program": "Our DFT code for the hybrid's energies, with VASP 6.6.1 for the search and the defect's orbitals, our DFT code for the band gap and the permittivities, and pydefect 0.10.1 for the correction", "known_error": "Only four levels of V to Ni in semiconductors were checked, which were 0.5 eV from measured ones on average and up to 1.2. Those checks against measurement, and any on this hybrid's levels in the notes, took its energies from VASP, and weren't repeated with our DFT code's, which are used here."}, "notes": ["Those differ slightly, which adds to the error of any difference between the runs, and can by itself fail a check.", "Where Cr has a partly filled d or f shell, its levels are less sure, since its structures and spins are r²SCAN's, and a hybrid too can misplace such a shell.", "Only the nearest neighbours are listed, so longer bonds may be left out.", "The remaining notes are on the crystal's structure and ground state.", "r²SCAN puts Cu's and Ag's filled d levels too high, so such a compound's gap is typically 0.6 to 1.1 eV too narrow, and can close."], "caution": "Some of these results are doubtful; see the notes after them.", "values": {"host_band_gap_eV": 1.26, "stable_charges": [1, 0], "transition_levels": [{"charges": "+1/0", "above_valence_band_eV": 0.67, "below_conduction_band_eV": 0.6}]}, "structure": {"cell": {"a": 7.675, "b": 6.668, "c": 6.377}, "sites": [["Cu", "2a", 0, 0.1539, 0], ["Cu", "4b", 0.2465, 0.3242, 0.4897], ["P", "2a", 0, 0.8275, 0.4989], ["Se", "2a", 0, 0.1453, 0.623], ["Se", "2a", 0, 0.8214, 0.1423], ["Se", "4b", 0.2427, 0.6639, 0.6168]], "relaxed_in": "r²SCAN", "starting_structure": "a measured one from the Crystallography Open Database"}, "ground_state": {"method": "r²SCAN", "program": "our DFT code", "energy_above_hull_meV_per_atom": 0, "magnetic_order": "none"}, "notes_on_the_results": {"notes": ["Charges from +3 to −1 were calculated, in a supercell of 64 atoms whose images lie 12.0 Å apart. There, at one mean-value k-point, away from Γ, VASP relaxed 26 defect structures with PBEsol, and then, with r²SCAN, the best at each charge that the defect held. A relaxation stops, often at its first step in the second functional, once it is predicted to gain under 4 meV more in the first or 8 meV in the second, and that gain is counted. One that runs out of steps may have up to 50 meV left. The size correction (after Kumagai and Oba) uses a static permittivity of 12.3 to 13.1 by axis, from our DFT code's perturbation theory with r²SCAN. That functional gives this crystal a direct gap of only 0.34 eV, so the permittivity is a rough one, from a coarse k-mesh that avoids the points of high symmetry. Of two sites it is on the one that is lowest at a charge of +3, by 0.11 eV in PBEsol. Its other charges were started only there, and on another site its levels may differ.", "VASP then ran DD-RSH-CAM on three of the defect's structures and on the perfect cell, with the atoms held. Those are the states that were stable in r²SCAN or might become so, and the hybrid hasn't tested any other charge. The valence-band top is the perfect cell's highest level, moved by r²SCAN's step from its k-point to the true top, and the gap of 1.3 eV is DD-RSH-CAM's by our DFT code. DD-RSH-CAM's share of exact exchange falls from 100% at short range to 8% at long range, which is the inverse of the crystal's electronic permittivity, and is half way between at 0.4 Å. In our tests DD-RSH-CAM gives Cu₂O its measured gap, but makes those of CuCl, CuBr and CuI 0.5 to 0.8 eV too wide. Our DFT code then ran each of VASP's DD-RSH-CAM supercells again, with its own PAW files, starting from VASP's spins, and sought no other spin. The hybrid's energies and forces, the potentials for its size corrections and the perfect cell's levels are all our DFT code's. VASP's runs give only the shapes and heights of the defect's orbitals, which decide whether a state counts, and the atoms' shares of the spin.", "As the Fermi level rises through the gap, the defect's charge goes from +1 to 0. (+1/0) lies 0.67 eV above the valence-band top and 0.60 eV below the conduction-band bottom. No negative state was found to be stable in the gap (though the crossing (0/−1) lies only 0.44 eV inside the conduction band).", "Counting from the valence-band top, the study from r²SCAN's energies, in HSE06's gap of 1.1 eV, has no level in the gap.", "At a charge of +1, with four unpaired electrons and 95% of the atoms' spin on one Cr, it has 4 Se at 2.50 to 2.56 Å, where Cu had 4 Se at 2.40 to 2.44 Å. At a charge of 0, with five unpaired electrons and 93% of the atoms' spin on one Cr, it has 4 Se at 2.52 to 2.55 Å, where Cu had 4 Se at 2.40 to 2.44 Å."]}, "run_times": {"this_property": ["Our DFT code, r²SCAN DFPT permittivity and Born charges with their ground state (16 atoms, 120 k-points, further k-points of its own for the field's response): 3.1 min on 16 vCPUs (AMD EPYC).", "Our DFT code, RPA@r²SCAN dielectric matrix at one q-point with its ground state (16 atoms, 2 k-points, 1,361 empty bands, 150 eV screening cutoff): 35 s on 16 vCPUs (AMD EPYC).", "Our DFT code, DD-RSH-CAM single point (16 atoms, 54 k-points): 4.3 min on 16 vCPUs (AMD EPYC).", "Our DFT code, DD-RSH-CAM's screened stand-in single point with band energies (16 atoms, 54 k-points, bands at 3 k-points): 5.0 min on 16 vCPUs (AMD EPYC).", "Our DFT code, r²SCAN single point (16 atoms, 36 k-points): 10 s on 4 vCPUs (AMD EPYC).", "Our DFT code, HSE06 single point with band energies (16 atoms, 54 k-points, bands at 3 k-points): 4.8 min on 16 vCPUs (AMD EPYC).", "Our DFT code, r²SCAN single point with band energies (16 atoms, 64 k-points, bands at 4 k-points): 28 s on 4 vCPUs (AMD EPYC).", "Our DFT code, r²SCAN DFPT permittivity and Born charges with their ground state (16 atoms, 36 k-points): 5.7 min on 16 vCPUs (AMD EPYC).", "Our DFT code, r²SCAN DFPT Γ-point phonons with their ground state (16 atoms, 36 k-points): 51 min on 16 vCPUs (AMD EPYC).", "pydefect, finite-size charge corrections, 31 runs: 2 to 4 s each on 4 vCPUs (AMD EPYC), summing to 77 s.", "Our DFT code, DD-RSH-CAM single point of a supercell, 4 runs (64 atoms, 1 k-point): from 8.0 min to 52 min (spin-polarised) on 4 vCPUs (Intel Xeon), summing to 85 min.", "Its runs, timed or not, include those on the perfect crystal, and the semilocal search for the defect's structures."]}}